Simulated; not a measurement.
{"material": "amorphous Hf₃₇La₃₁Al₂₅Ta₇ oxide", "nominal_atomic_percent": {"Al": 9.07, "Hf": 13.43, "La": 11.25, "O": 63.7, "Ta": 2.54}, "how_its_cells_were_made": "The learned potential PET-MAD-S 1.6 cooled 6 melts of about 99 atoms (starting temperature 4300 to 4500 K) at 94 to 99 K/ps, with its pressure corrected to DFT's, to 45% of their starting temperature, and then to 300 K in a few ps. VASP, in r²SCAN+rVV10 without spin, then relaxed each glass's atoms and volume at 0 K. Springs kept the hot anions from pairing. So fast a quench leaves more disorder than a real glass has, and the composition may really crystallise or unmix.", "cell": "Number 6 of 6. One cell's values scatter about the glass's.", "atoms_in_the_cell": {"Al": 9, "Hf": 13, "La": 11, "O": 61, "Ta": 2}, "structure": {"method": "A learned potential's quench, last relaxed in r²SCAN+rVV10 by our DFT code.", "cubic_cell_side_angstrom": 10.925, "positions_angstrom": {"Al": [[4.74, 8.94, 10.25], [9.49, 9.72, 8.77], [0.44, 9.64, 1.87], [9.9, 1.43, 1.31], [2.61, 9.14, 0.57], [9.27, 1.98, 9.13], [5.61, 6.03, 0.53], [4.27, 6.3, 5.86], [1.7, 4.99, 4.7]], "Hf": [[4.39, 2.92, 10.5], [7.51, 5.78, 5.52], [5.34, 0.49, 1.76], [6.48, 8.36, 4.4], [5.32, 0.96, 4.96], [9.59, 3.48, 3.94], [10.33, 7.07, 3.6], [1.52, 0.07, 9.46], [7.18, 0.32, 10.01], [0.18, 7.27, 10.04], [1.01, 3.23, 10.16], [3.71, 9.13, 3.64], [1.06, 10.43, 5.69]], "La": [[10.27, 4.95, 7.58], [2.2, 1.92, 2.8], [6.44, 3.31, 7.51], [3.06, 5.78, 8.74], [4.12, 9.64, 7.3], [8.07, 8.8, 1.47], [8.94, 4.82, 0.55], [7.28, 7.34, 8.84], [2.76, 2.45, 6.9], [5.26, 4.05, 3.35], [2.21, 5.81, 1.65]], "O": [[5.92, 9.62, 9.16], [2.82, 5.29, 6.03], [4.53, 5.81, 1.88], [1.95, 10.86, 7.45], [3.89, 0.2, 3.31], [5.33, 1.07, 10.64], [10.25, 10.88, 2.24], [5.8, 4.36, 10.87], [1.41, 3.95, 8.28], [1.41, 10.43, 0.56], [9.31, 6.47, 9.71], [7.22, 7.75, 6.23], [10.48, 8.08, 1.71], [2.62, 9.3, 5.28], [5.9, 9.36, 2.81], [0.4, 5.36, 0.11], [9.67, 1.59, 4.77], [0.55, 2.31, 1.05], [5.19, 9.83, 5.22], [9.22, 2.54, 7.31], [7.79, 5.3, 7.55], [4.2, 2.62, 4.87], [2.52, 4.15, 3.37], [10.17, 10.41, 6.64], [7.0, 1.58, 5.97], [7.26, 6.68, 0.61], [2.07, 8.95, 2.41], [4.29, 9.51, 0.95], [8.35, 9.29, 10.08], [1.59, 1.2, 4.95], [0.14, 9.35, 9.44], [6.19, 1.6, 3.23], [9.52, 6.63, 5.5], [7.36, 2.24, 9.26], [6.8, 6.43, 3.8], [4.34, 3.62, 8.5], [2.04, 7.55, 0.03], [10.84, 8.86, 4.79], [0.14, 1.44, 9.13], [4.37, 7.2, 7.37], [4.48, 7.43, 4.49], [4.19, 2.35, 1.61], [2.62, 1.77, 9.82], [9.21, 8.33, 7.7], [9.06, 1.1, 10.74], [8.54, 8.35, 3.82], [2.79, 4.21, 10.8], [7.12, 10.81, 1.04], [9.72, 5.32, 2.86], [4.56, 0.99, 6.92], [9.1, 2.78, 2.14], [1.26, 6.47, 3.85], [0.9, 6.65, 8.38], [3.15, 9.51, 9.64], [7.95, 3.95, 4.82], [8.58, 0.26, 8.31], [4.96, 7.17, 10.21], [0.23, 4.12, 5.16], [9.89, 3.61, 9.68], [5.57, 5.1, 5.78], [7.94, 10.15, 5.51]], "Ta": [[9.16, 8.74, 5.83], [8.77, 0.98, 6.26]]}}, "density": {"method": "The volume that VASP's r²SCAN+rVV10 gave after the learned potential's quench.", "known_error": "It was 4% from the measured density (root mean square) in 45 oxide glasses and dense films.", "g_per_cm3": 6.91}, "thermal_conductivity": {"method": "Calculated by the harmonic theory of Allen and Feldman, in r²SCAN+rVV10 without spin, by our plane-wave PAW DFT code. That relaxed the cell's atoms again at its volume, to 0.003 eV/Å, and found its force constants by perturbation theory, at 500 eV and Γ. They were interpolated to 4×4×4 wavevectors, with the long-ranged forces of the Born charges. A mode's diffusivity sums its couplings to the others by the heat flux, and we gave that sum's delta function a Gaussian's standard deviation of 1.2 meV, which is four spacings of the lower half of the modes. The modes have Bose–Einstein statistics, and the structure is frozen at every temperature. Anharmonicity, the long free paths of sound waves, any electrons' heat and a film's interfaces are left out.", "known_error": "It usually reads low, and it failed its check on films. For about 55 bulk oxide glasses at room temperature, it gave a median 0.8 of the measured value, and 0.65 to 1.1 for eight in ten. About a quarter of those were measured as diffusivities, which we multiplied by our own heat capacities. For 19 oxide and nitride films the median was 0.8 too, but that range was 0.5 to 1.6, and it predicted the changes between one laboratory's films no better than assuming none. In–Zn and In–Ga–Zn oxides read 0.45 to 0.75, and no oxide of Hf or Zr could be checked. Other temperatures are nearly unchecked, and the cold values can be much lower still, as Si₃N₄'s was at 100 K.", "at_300_k_w_per_m_k": 0.739, "along_x_y_and_z_at_300_k_w_per_m_k": [0.757, 0.753, 0.707], "by_temperature_w_per_m_k": {"100 K": 0.368, "150 K": 0.505, "200 K": 0.609, "250 K": 0.685, "300 K": 0.739, "400 K": 0.808, "500 K": 0.846, "600 K": 0.869}}, "dielectric_response": {"method": "Perturbation theory in r²SCAN+rVV10 by our DFT code, on a shifted 2×2×2 mesh, with the ions' part from the harmonic modes at Γ. One soft mode can dominate that part in a cell.", "known_error": "These weren't themselves checked against measurements. In 356 oxide cells both constants were a median 2% above those of a method in VASP, whose static constant erred by about 25% against measured oxides. That one was 1.6 to 1.8 times too high for five of nine films with much La or Zr, and only 0.4 to 0.6 of the four highest measured constants, those of Nb₂O₅, SrTa₂O₆, LaLuO₃ and a bismuth borate.", "electronic_dielectric_constant": 3.91, "static_dielectric_constant": 21.8, "mean_born_charges_e": {"Al": 2.82, "Hf": 4.75, "La": 4.16, "O": -2.35, "Ta": 5.38}}, "run_times": ["r²SCAN+rVV10 relaxation, perturbation theory with a field and Allen–Feldman sums in our DFT code (96 atoms): 626 s on 16 vCPUs (AMD EPYC)."]}